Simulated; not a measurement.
{"formula": "C6H8CdN6O6", "space_group": "P2_1/c", "property": "effective masses", "method": {"name": "r²SCAN+rVV10 without spin–orbit coupling or phonons, as the bare bands' conductivity masses, averaged over each edge's carriers at 300 K", "program": "The DFT code and BoltzTraP2 26.3.1"}, "notes": ["A carrier's mass is the harmonic mean over directions.", "The distance to the next band is the least at one k-point, among the states within 0.1 eV of the edge.", "Values are capped at 50 mₑ. A heavier mass is only rough, and the interpolation's noise can make it far too light.", "Coordinates of k are in the reciprocal axes of the conventional cell.", "The remaining notes are on the crystal's structure and ground state.", "In a crystal of molecules, the gap in r²SCAN+rVV10 was typically 35 to 45% narrower than by G₀W₀ in our tests."], "caution": "Some of these results are doubtful; see the notes after them.", "values": {"electron_mass_mₑ": 11, "electron_masses_by_direction_mₑ": {"along b": 6.7, "at 14° from [101]": 11, "at 21° from c": 29}, "electron_density_of_states_mass_mₑ": 14, "effective_density_of_conduction_states_at_300_K_per_cm3": 1.4e+21, "conduction_bottom_at": "near k = (0.02, 0.16, 0.03)", "distance_to_the_next_conduction_band_eV": 0.0, "hole_mass_mₑ": 3.3, "hole_masses_by_direction_mₑ": {"at 19° from the normal to the bc plane": 1.4, "along b": 4.9, "at 19° from c": "over 50"}, "hole_density_of_states_mass_mₑ": 7.5, "effective_density_of_valence_states_at_300_K_per_cm3": 5.1e+20, "valence_top_at": "zone-boundary point k = (0.5, 0, 0)", "distance_to_the_next_valence_band_eV": 0.0}, "structure": {"cell": {"a": 9.318, "b": 8.695, "c": 6.608, "beta": 90.76}, "sites": [["Cd", "2a", 0, 0, 0], ["C", "4e", 0.227, 0.2438, 0.5759], ["C", "4e", 0.2994, 0.1111, 0.1381], ["C", "4e", 0.3237, 0.6239, 0.7123], ["O", "4e", 0.0973, 0.594, 0.2055], ["O", "4e", 0.1039, 0.2425, 0.9949], ["O", "4e", 0.2888, 0.1182, 0.6086], ["N", "4e", 0.2274, 0.5249, 0.6409], ["N", "4e", 0.4339, 0.1005, 0.2031], ["N", "4e", 0.4467, 0.5495, 0.7489], ["H", "4e", 0.0249, 0.6335, 0.1101], ["H", "4e", 0.1606, 0.5199, 0.138], ["H", "4e", 0.3072, 0.745, 0.7379], ["H", "4e", 0.4558, 0.0924, 0.697]], "relaxed_in": "r²SCAN+rVV10", "starting_structure": "a measured one from the Crystallography Open Database"}, "ground_state": {"method": "r²SCAN+rVV10", "program": "dft", "energy_above_hull_meV_per_atom": 141, "magnetic_order": "none"}, "notes_on_the_results": {"notes": ["The conduction band comes within 0.02 eV of its bottom at the zone-boundary point k = (0.5, 0, 0) too.", "Holes, whose edge lies at the zone-boundary point k = (0.5, 0, 0): 1.45 mₑ at 19° from the normal to the bc plane, 4.86 along b and over 110 at 19° from c, with a harmonic mean of 3.32. Their density-of-states mass, with all bands and valleys, is 7.48 mₑ. At the edge's own wavevector, the next band lies 0.22 eV lower. Among the states within 0.1 eV of the edge, that vertical distance falls to zero.", "HSE06 puts the valence top near k = (0, 0.17, 0), so the holes' masses may differ from these.", "The remaining notes are on the crystal's structure and ground state.", "Its volume ends 6% smaller than in the measured structure from which it began. The calculation leaves out thermal and zero-point expansion."], "on_the_method": {"known_error": "We have no test on crystals of molecules or on bands as narrow as its electrons' and holes', whose masses depend strongly on the functional, and whose real carriers often hop as small polarons."}}, "run_times": {"this_property": ["r²SCAN+rVV10 single point with band energies, 7 runs (54 atoms, 24 k-points): from 10 s (bands at 38 k-points) to 97 s (bands at 320 k-points) on 16 vCPUs, summing to 4.9 min.", "BoltzTraP2, band interpolation and Boltzmann transport (54 atoms, 12 bands, 566 irreducible k-points): 20 s on 4 vCPUs (Intel Xeon).", "Together these used 80 vCPU-minutes."]}}